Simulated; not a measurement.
{"formula": "BiCuS2", "space_group": "Pnma", "property": "point defect", "of": {"defect": "Ho on Bi's site"}, "method": {"name": "r²SCAN+rVV10 supercell at one k-point, searched from several starting structures in PBEsol, corrected for its size, and set against HSE06's band edges, with the 4f electrons of Ho held in the core, as many as Ho³⁺ has", "program": "VASP 6.6.1, with our DFT code for the band edges and the permittivity, and pydefect 0.10.1 for the correction", "known_error": "This sort of defect wasn't checked systematically, but donors' levels deeper than 0.1 eV were 0.4 eV from measured ones on average, and anion vacancies' 0.6 eV; any level at which the 4f shell of Ho gains or loses an electron is missing, and so is any charge that needs one; formation energies were 0.5 eV off for Schottky and Frenkel pairs, nearly all in halides, and a like calculation of neutral oxygen vacancies was 0.8 eV off."}, "notes": ["Charges from +2 to −2 were calculated, in a supercell of 64 atoms whose images lie 9.9 Å apart. There, at one mean-value k-point, away from Γ, VASP relaxed 17 defect structures with PBEsol, and then, with r²SCAN+rVV10, the best at each charge that the defect held. A relaxation stops, often at its first step in the second functional, once it is predicted to gain under 4 meV more in the first or 8 meV in the second, and that gain is counted. One that runs out of steps may have up to 50 meV left. The size correction (after Kumagai and Oba) uses a static permittivity of 17 to 38 by axis.", "The 4f electrons of Ho are held in the core, so any band edge, level or trapping that they would bring is left out.", "An electron that might trap itself beside it wasn't sought. Only the nearest neighbours are listed, so longer bonds may be left out.", "The remaining notes are on the crystal's structure and ground state.", "r²SCAN+rVV10 puts Cu's and Ag's filled d levels too high, so such a compound's gap is typically 0.6 to 1.1 eV too narrow, and can close.", "With spin–orbit coupling a gap in r²SCAN+rVV10 is usually too narrow, so it needn't be nearer the real one than the gap without."], "caution": "Some of these results are doubtful; see the notes after them.", "values": {"host_band_gap_eV": 1.3, "stable_charges": [0], "transition_levels": [], "formation_energy_with_fermi_level_at_valence_band_top_eV": {"0": 0.93}, "formation_energy_with_fermi_level_in_mid_gap_eV": 0.93, "growth_for_these_energies": {"favours_the_defect": "most", "chemical_potentials_from_elements_at_0_K_eV": {"Ho": -5.14, "Bi": -0.09}, "in_equilibrium_with": ["solid HoCuS₂ (structure by analogy)"]}}, "structure": {"cell": {"a": 6.18, "b": 3.891, "c": 14.362}, "sites": [["Bi", "4c", 0.2323, 0.25, 0.0623], ["Cu", "4c", 0.2443, 0.25, 0.8285], ["S", "4c", 0.1389, 0.25, 0.4011], ["S", "4c", 0.377, 0.25, 0.6804]], "relaxed_in": "r²SCAN+rVV10", "starting_structure": "a measured one from the Crystallography Open Database"}, "ground_state": {"method": "r²SCAN+rVV10", "program": "our DFT code", "energy_above_hull_meV_per_atom": 0, "magnetic_order": "none"}, "notes_on_the_results": {"notes": ["Aligned by the mean electrostatic potential, HSE06's valence-band top lies 0.55 eV below r²SCAN+rVV10's, and its conduction-band bottom 0.03 eV above r²SCAN+rVV10's, whose gap is 0.72 eV with the supercell's settings. These values leave out spin–orbit coupling, which narrows the ground state's gap by 0.17 eV. Unless it is said below, a deep level stays put while those edges move, so its depth changes by that edge's shift.", "The defect is neutral at every Fermi level, with no level in the gap.", "At a charge of 0, it has 5 S at 2.55 to 2.81 Å, where Bi had 5 S at 2.57 to 3.13 Å, and lies 0.3 Å off the site.", "With the Fermi level at the valence-band top, the formation energy is 2.08 eV at a charge of +2 and 2.75 eV at +1. By these runs those charges are never stable, and in a larger cell the defect may not keep them."]}, "run_times": {"this_property": ["Our DFT code, r²SCAN single point, 2 runs (16 atoms): 7 s (24 k-points) and 14 s (112 k-points) on 4 vCPUs (AMD EPYC).", "Our DFT code, r²SCAN single point with band energies, 2 runs (16 atoms, 80 k-points): 9 s (bands at 52 k-points) and 12 s (bands at 103 k-points) on 16 vCPUs (AMD EPYC).", "Our DFT code, r²SCAN single point with band energies, 2 runs (16 atoms): 16 s (80 k-points, bands at 22 k-points) and 18 s (64 k-points, bands at 4 k-points) on 4 vCPUs (AMD EPYC).", "Our DFT code, HSE06 single point with band energies (16 atoms, 64 k-points, bands at 5 k-points): 2.5 min on 32 vCPUs (AMD EPYC).", "Our DFT code, r²SCAN DFPT Γ-point phonons, permittivity and Born charges with their ground state (16 atoms, 80 k-points, 288-point k-mesh for the density and further k-points of its own for the field's response): 4.0 min on 16 vCPUs (AMD EPYC).", "pydefect, finite-size charge corrections, 15 runs: 2 to 4 s each on 4 vCPUs, summing to 44 s.", "Its runs, timed or not, include those on the perfect crystal, and any on an element, but not those behind its hull of competing phases."]}}